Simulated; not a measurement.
{"series": "Knocking atoms off zinc-blende ZnS(110), with one H₂S for each top Zn, a third of them split into SH and H, along the normal", "what_changes": "the kicked atoms", "about": "These values are gathered from the members' own records, and the series may have further members that aren't given here. A pair of members is compared in the methods that have both. The methods disagree on it if two put it in opposite orders, each by more than any stated margin, and it's otherwise too close to tell if one is within that margin. Signs are counted likewise. A percentage is null where the mean size is within the margin. Agreement between methods doesn't show that they're right.", "quantities": [{"quantity": "the least kick that takes it off, in eV", "methods_and_checks": ["Molecular dynamics in r²SCAN in VASP, on few k-points, with each threshold found to within 3%. Where surfaces are compared, each has one site, chosen for its few bonds to the host, and beside a foreign atom if any is. It needn't be the easiest site. A group's atoms all get the same velocity, and the threshold for a recoil of just one of them could be quite different. A sample was searched again in other functionals. Three thresholds in r²SCAN were checked against electron-beam damage. A threshold's largest part is the energy to free an atom, which was checked by 24 elements' cohesive energies, without zero-point or spin–orbit terms. In r²SCAN those are a mean of 0.36 eV (6%) off, and the differences between elements 0.51 eV (25%), of which 94% have the right sign. The three thresholds meet the marks that were set beforehand, and those differences miss theirs, of 20%. Neither check has a surface of this sort, so it's unchecked."], "members": [{"member": "H₂S from atom 70, with 1 bond to Zn", "r²SCAN": 0.829}, {"member": "Zn(SH) from atom 49, with 3 bonds to S", "r²SCAN": 10.6}]}, {"quantity": "the frozen removal energy, in eV", "methods_and_checks": ["In VASP, on few k-points. The energy to take the kicked atoms far away with every atom frozen, theirs and the slab's, as single points on the r²SCAN structure. The slab and the free atoms are each neutral, and each the lowest that a few starting spins led to. The other methods start from r²SCAN's electronic states, and only rVV10 has long-range dispersion. Nothing relaxes, so it's more than a desorption energy. It can't be measured."], "members": [{"member": "H₂S from atom 70, with 1 bond to Zn", "r²SCAN": 0.94, "r²SCAN+rVV10": 1.14, "PBEsol": 1.02, "RPBE": 0.37, "HSE06": 0.75}, {"member": "Zn(SH) from atom 49, with 3 bonds to S", "r²SCAN": 5.17, "r²SCAN+rVV10": 5.52, "PBEsol": 5.28, "RPBE": 3.88, "HSE06": 4.99}], "agreement": {"margin": 0.1, "all methods": {"on_each_member's_sign": {"agree": 2, "disagree": 0}, "on_each_pair's_order": {"agree": 1, "disagree": 0}}, "r²SCAN+rVV10 against r²SCAN": {"on_each_member's_sign": {"agree": 2, "disagree": 0}, "on_each_pair's_order": {"agree": 1, "disagree": 0}, "mean_difference": 0.275, "mean_absolute_difference_as_percent_of_the_mean_size": 9.0, "mean_absolute_difference_in_changes_between_members_as_percent_of_their_mean_size": 3.5}, "PBEsol against r²SCAN": {"on_each_member's_sign": {"agree": 2, "disagree": 0}, "on_each_pair's_order": {"agree": 1, "disagree": 0}, "mean_difference": 0.095, "mean_absolute_difference_as_percent_of_the_mean_size": 3.1, "mean_absolute_difference_in_changes_between_members_as_percent_of_their_mean_size": 0.7}, "RPBE against r²SCAN": {"on_each_member's_sign": {"agree": 2, "disagree": 0}, "on_each_pair's_order": {"agree": 1, "disagree": 0}, "mean_difference": -0.93, "mean_absolute_difference_as_percent_of_the_mean_size": 30.4, "mean_absolute_difference_in_changes_between_members_as_percent_of_their_mean_size": 17.0}, "HSE06 against r²SCAN": {"on_each_member's_sign": {"agree": 2, "disagree": 0}, "on_each_pair's_order": {"agree": 1, "disagree": 0}, "mean_difference": -0.185, "mean_absolute_difference_as_percent_of_the_mean_size": 6.1, "mean_absolute_difference_in_changes_between_members_as_percent_of_their_mean_size": 0.2}}}]}